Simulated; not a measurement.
{"formula": "ZnGe0.75Si0.25As2", "space_group": "I-42d", "property": "random alloy", "of": {"alloy": "ZnGe1-xSixAs2", "x": 0.25}, "method": {"name": "r²SCAN on a special quasirandom cell of 112 atoms, at 0 K and without the entropy of mixing; the gap is HSE06's without spin–orbit coupling, self-consistent on one k-point, plus what a dense mesh adds in the end members, and with degenerate band edges averaged", "program": "The DFT code, and icet 4.0 for the arrangement", "known_error": "In our tests on 14 alloys of tetrahedral semiconductors, the gap (with spin–orbit coupling, where that was calculated) was on average 0.2 eV narrower than the measured one (mostly at low temperature); outside the nitrides the bowing was on average 0.1 eV off, and usually too small; and six alloys' interaction parameters lay on average 0.03 eV from those fitted to phase diagrams, usually above."}, "notes": ["The gap with spin–orbit coupling is HSE06's, less the 0.07 eV that the coupling takes from the end members' gaps in r²SCAN, in proportion.", "The distances are means over each shared site's 4 nearest atoms.", "Coordinates of k are in the reciprocal axes of the conventional cell."], "values": {"band_gap_eV": 1.26, "band_gap_with_spin_orbit_eV": 1.19, "gap_type": "direct", "valence_top_at": "Γ", "conduction_bottom_at": "Γ", "gaps_to_the_conduction_edge_at_other_points_eV": {"zone-boundary point k = (0.5, 0.5, 0)": 1.45}, "bowing_at_this_x_eV": 0.18, "end_members_gaps_in_this_structure_eV": {"ZnGeAs2": 1.04, "ZnSiAs2": 1.77}, "mixing_energy_meV_per_atom": 0.8, "interaction_parameter_eV_per_shared_site": 0.016, "formation_energy_eV_per_atom": -0.241, "density_g_per_cm3": 5.16, "volume_Å3_per_atom": 22.26, "volume_above_vegards_law_percent": 0.0, "mean_nearest_neighbour_distances_Å": {"Ge–As": 2.44, "Si–As": 2.37}}, "structure": {"cell": {"a": 5.655, "c": 11.135}, "sites": [["Zn", "4a", 0, 0, 0], [{"Ge": 0.75, "Si": 0.25}, "4b", 0, 0, 0.5], ["As", "8d", 0.254, 0.25, 0.125]], "relaxed_in": "r²SCAN", "starting_structure": "one between the relaxed ZnGeAs2 and ZnSiAs2, both begun in the structure of ZnGeAs2, which is a measured one from the Crystallography Open Database"}, "ground_state": {"method": "r²SCAN", "program": "dft", "energy_above_hull_meV_per_atom": 1}, "notes_on_the_results": {"notes": ["Two conduction states at Γ cross in this series. One is zinc blende's s-like state, which is the lower of the two in ZnGeAs2. The cations' order folds the other to Γ from zinc blende's zone boundary, and it's the lower in ZnSiAs2, whose least gap needn't be at Γ. This cell's edge is the s-like one, by an unfolding of its semilocal levels onto zinc blende, with the shift that HSE06 gives them in the end members. The bowing is taken between the end members' HSE06 gaps to that same state, which are 1.04 eV in ZnGeAs2 and 2.07 in ZnSiAs2.", "The structure is the supercell's average, in ZnGeAs2's symmetry, and the atoms lie up to 0.08 Å from its sites. A learned potential took the relaxation's first steps, and DFT finished it.", "The formation energy is relative to hcp Zn, diamond Ge, diamond Si and black As (not its usual form)."]}, "run_times": {"this_property": ["r²SCAN single point, 3 runs (8 atoms): from 9 s (75 k-points, spin-polarised) to 9 s (200 k-points) on 4 vCPUs (AMD EPYC), summing to 27 s.", "r²SCAN relaxation (8 atoms, 5×5×5 k-mesh, 5 steps): 12 s on 4 vCPUs (AMD EPYC).", "r²SCAN single point with band energies, 2 runs (8 atoms, 147 k-points): 9 s (bands at 13 k-points) and 14 s (bands at 70 k-points) on 4 vCPUs (AMD EPYC).", "The learned potential PET-MAD, first guess at the structure, which DFT may not use (8 atoms): 11 s on 4 vCPUs (AMD EPYC).", "r²SCAN single point, 4 runs (8 atoms): from 11 s (245 k-points) to 23 s (112 k-points) on 4 vCPUs (AMD EPYC), summing to 69 s.", "r²SCAN relaxation (8 atoms, 75 k-points, 5 steps): 12 s on 4 vCPUs (AMD EPYC).", "r²SCAN relaxation (112 atoms, 2×2×2 k-mesh, 4 steps): 2.2 min on 16 vCPUs (AMD EPYC).", "r²SCAN single point with band energies, 4 runs (8 atoms): from 9 s (75 k-points, bands at 21 k-points) to 12 s (14 k-points, bands at 4 k-points) on 4 vCPUs (AMD EPYC), summing to 44 s.", "r²SCAN single point with band energies (112 atoms, 1 k-point, bands at 3 k-points): 40 s on 16 vCPUs (AMD EPYC).", "The learned potential PET-MAD, relaxations of the shaken end members, with the choice of their supercell (112 atoms): 93 s on 4 vCPUs (AMD EPYC).", "HSE06 single point with band energies, 4 runs (8 atoms, bands at 4 k-points): from 21 s (14 k-points) to 24 s (5×5×5 k-mesh) on 16 vCPUs (AMD EPYC), summing to 89 s.", "icet and the learned potential PET-MAD, search for a special quasirandom structure, and its relaxation to start DFT from (112 atoms): 40 s on 4 vCPUs (AMD EPYC).", "r²SCAN+SOC single point with band energies, 2 runs (8 atoms, 14 k-points, bands at 4 k-points): 26 to 27 s each on 4 vCPUs (AMD EPYC).", "HSE06 single point with unfolded bands (112 atoms, 1 k-point, bands at 2 k-points): 47 min on 32 vCPUs (AMD EPYC).", "HSE06 single point with unfolded bands, 2 runs (8 atoms, 14 k-points, bands at 2 k-points): 90 s to 2.0 min each on 16 vCPUs (Intel Xeon).", "r²SCAN single point with unfolded bands, 3 runs (bands at 2 k-points): from 5 s (8 atoms, 14 k-points) to 10 min (112 atoms, 1 k-point) on 16 vCPUs (Intel Xeon), summing to 11 min.", "Together these used 30 vCPU-hours.", "Its runs, timed or not, include those on its pure end members."]}}